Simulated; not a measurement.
{"formula": "VGe", "space_group": "Cmcm", "property": "relaxed structure and formation energy", "method": {"name": "r²SCAN", "program": "dft", "known_error": "On magnetic metals in our tests, it missed measured formation enthalpies by 0.08 eV per atom and volumes by 2% on average. Its competing phases and elements may have used any of our builds. Put on one zero, their energies agreed within 0.13 meV per atom in nine of ten, but about one magnetic run in fifty ended in another state."}, "notes": ["A learned potential took the relaxation's first steps, and DFT finished it. No distortion of lower symmetry was looked for, except any that an order of spins or orbitals brings, so the crystal may be unstable against one.", "The hull is built from a list of measured and predicted phases of these elements, in the same method. Most of those were relaxed by a learned potential and then loosely by DFT, which in a few left the potential's cell as it was.", "In our tests the cohesive energies of 22 transition metals missed by 0.4 eV per atom on average, and a compound carries its elements' errors in proportion.", "The states at the Fermi level are averaged over about 0.1 eV.", "A label such as V1 counts that element's sites, in the structure's order.", "The formation energy is relative to bcc V and diamond Ge.", "r²SCAN can give a metal moments that are too large, or that the real one lacks, and can choose the wrong order."], "structure": {"cell": {"a": 3.28, "b": 9.026, "c": 11.976}, "sites": [["V", "4c", 0, 0.1042, 0.25], ["V", "8f", 0, 0.4346, 0.114], ["Ge", "4c", 0, 0.8163, 0.25], ["Ge", "8f", 0, 0.1448, 0.0442]], "relaxed_in": "r²SCAN", "before_relaxation": {"source": "a calculated one from the Alexandria database", "space_group": "Cmcm", "cell": {"a": 3.248, "b": 9.085, "c": 11.999}, "sites": [["V", "4c", 0, 0.1039, 0.25], ["V", "8f", 0, 0.4356, 0.1135], ["Ge", "4c", 0, 0.8163, 0.25], ["Ge", "8f", 0, 0.146, 0.0449]]}}, "values": {"formation_energy_eV_per_atom": -0.242, "energy_above_hull_meV_per_atom": 95, "cohesive_energy_eV_per_atom": 4.52, "band_gap_eV": 0.0, "states_at_fermi_level_per_eV_per_atom": 0.42, "unenhanced_sommerfeld_coefficient_mJ_per_K2_per_mol_of_atoms": 0.98, "density_g_per_cm3": 6.95, "volume_Å3_per_atom": 14.77, "magnetic_order": "antiferromagnetic", "kind_of_order_is_decided_in_this_method": true, "net_moment_μB_per_formula_unit": 0.0, "dimensions_of_bonding": 3, "is_polar": false, "nearest_neighbours_Å": {"V–Ge": 2.49}, "neighbours": {"V1": "5 Ge (2 at 2.49, 2 at 2.52 and 1 at 2.60 Å) and 6 V (4 at 2.77 and 2 at 3.28 Å)", "V2": "7 Ge at 2.55 to 2.75 Å and 6 V at 2.77 to 3.28 Å", "Ge1": "7 V (2 at 2.52, 4 at 2.55 and 1 at 2.60 Å)", "Ge2": "6 V at 2.49 to 2.75 Å and 3 Ge (2 at 2.72 and 1 at 2.82 Å)"}, "lowest_mixture_of_other_formulas": [{"formula": "V5Ge3", "space_group": "I4/mcm", "share_of_atoms": 0.8, "formation_energy_eV_per_atom": -0.422, "structure_is_from": "the Materials Project"}, {"formula": "Ge", "share_of_atoms": 0.2}], "energy_above_that_mixture_meV_per_atom": 95}, "notes_on_the_results": {"notes": ["Another structure of this formula, one built by analogy with a form of MnGe, in space group P2_13, lies 20 meV per atom below the crystal. That structure has a formation energy of −0.262 eV per atom and 14.2 Å³ per atom, and is listed with 8 atoms in its primitive cell. On its own mesh of k-points, that structure's gap is zero in r²SCAN."]}, "run_times": {"relaxation_and_ground_state": ["The learned potential PET-OMat, first guess at the structure, which DFT may not use (12 atoms): 12 s on 4 vCPUs (AMD EPYC).", "r²SCAN single point, 2 runs (12 atoms): 14 s (288 k-points, light settings) and 28 s (54 k-points, spin-polarised) on 4 vCPUs (AMD EPYC).", "r²SCAN single point, 24 runs (spin-polarised): from 10 s (12 atoms, 288 k-points, light settings) to 44 s (24 atoms, 144 k-points, light settings) on 16 vCPUs (AMD EPYC), summing to 10 min.", "r²SCAN relaxation, 2 runs (spin-polarised): 28 s (12 atoms, 288 k-points, 7 steps) and 30 s (24 atoms, 108 k-points, 6 steps) on 16 vCPUs (AMD EPYC).", "r²SCAN single point with band energies (24 atoms, 240 k-points, bands at 132 k-points, spin-polarised): 72 s on 16 vCPUs (AMD EPYC).", "Together these used 3.3 vCPU-hours."]}}